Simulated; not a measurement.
{"compound": "In(acac)3", "formula": "C15H21InO6", "g_per_mol": 412.1, "ligands_with_charges_guessed_from_their_bond_lengths": {"acac": "CC(=O)C=C(C)[O-], bound by 2 O in the start"}, "crystal": "This packing is hypothetical. The start is the measured structure of Cr(acac)3 (at 290 K, Chrzanowski et al., 2007, doi:10.1107/S0108270107033823; COD 2016084), with its Cr replaced by In. A real crystal of the compound, if there is one, may pack or join in another way, which would probably make it less volatile. As it's used here, it's in P2_1/c and is made of molecules, with 4 C15H21InO6 in a primitive cell.", "method": "Plane-wave PAW DFT in VASP 6.6.1, at 520 eV, without spin–orbit coupling. rev-vdW-DF2 relaxed the crystal, with its cell and in its starting symmetry unless a mode at Γ proved clearly unstable, and the free molecule. r²SCAN-D4, r²SCAN+rVV10 and, in all but the dearest crystals, PBE0-D4 are single points on those structures. The compound is taken to stay this crystal and to evaporate whole: melting, other crystal forms, the loss of a ligand and decomposition weren't calculated, so a value doesn't show that it can be sublimed. Each molecule is in a cube that keeps it over 9 Å from its images, with a dipole correction. The crystal's k-mesh is 2×2×1 for its energies, in a primitive cell of 7.5×14.0×16.5 Å, and repeats over at least 10.5 Å for its relaxation. PBE0's exact exchange is cut off at 7 Å in both phases. No larger or smaller molecule was tried in the vapour. Every method shares rev-vdW-DF2's harmonic vibrations. The crystal has no thermal expansion or disorder, which overstates the entropy of sublimation and the pressure. The gas is ideal, with one conformer and any mirror image. Above its melting point the real pressure is the liquid's, which is lower. The vibrations come from finite differences, of 0.007 Å in the gas and 0.015 Å in the crystal, in a cell of 344 atoms at one k-point, with Phonopy and no dipole–dipole correction. Imaginary modes count as real, and none as under 8 cm⁻¹. By our own approximation, each group that can turn has a weak further spring, so that its entropy tends to a free rotor's and doesn't grow without limit.", "known_errors": ["In a check against measurements, rev-vdW-DF2 met our marks for enthalpies and temperatures, but missed our mark for changes between like compounds. They're mostly halides, carbonyls, cyclopentadienyls and β-diketonates, with no amide or alkoxide. Some vibrations, single points and gases' shapes were redone after its first scores.", "On 69 measured crystals the enthalpy's mean error was 13% in rev-vdW-DF2, 13% in r²SCAN-D4, 19% in r²SCAN+rVV10 and 11% in PBE0-D4, with biases of +8%, +3%, +17% and +3%. Part of that is the measurements', as two of one compound differ by 13% on average, in the 39 that have several. In rev-vdW-DF2 the change between 92 like pairs was off by 14 kJ/mol (81% of its mean size), with the right sign in 40 of the 53 changes of 10 kJ/mol or more.", "On 29, the kelvins at which a measured pressure is reached were off by 8%, 12%, 8% and 12%, in that order of methods, and the pressures by a mean 1.0, 1.6, 1.0 and 1.7 powers of ten. For the 16 metal-organics, hypothetical packings included, log10 of the calculated pressure over the measured one averaged +1.2, +1.9, +0.1 and +2.4, and 9 M(acac)3's entropies of sublimation were 12 to 20% too high, which r²SCAN+rVV10's high enthalpies offset.", "Hypothetical packings were off by 24% in 25 enthalpies and 15% in 6 temperatures, in rev-vdW-DF2. The worst temperature, ZrBr4's, was off by -44%.", "A second DFT program, our DFT code, repeated 44 early crystals' static energies on the same structures. It differed by a mean 1.5% in r²SCAN+rVV10, but was always lower in rev-vdW-DF2: by 4 to 7% for compounds with carbon, and by up to 18% for halides.", "In small crystals, 680 eV (six tested) or finer grids (five) moved the static energies by 0.6% at most. Another 3 Å on the least vacuum and the mesh's least repeat (eleven) moved them by up to 0.3%, or 2% in SbI3. A larger cell for the vibrations moved six crystals' entropies by up to 1.6%, and their lowest optical modes by up to 7%, but in 39 whose first cell had forces of over 0.04 eV/Å it moved the entropy by up to 6%, and in 17 of those a low mode by 10 to 58%. ", "For a random 30 early molecules of over 35 atoms, a longer search of the gas's shapes, from another seed, gained at most 0.6 kJ/mol (0.3% of the static energy). "], "spin": {"net_unpaired_electrons": "0", "about": "No other spin of the crystal's own molecule was calculated."}, "sublimation": [{"change": "In(acac)3, crystal → In(acac)3, gas", "static_energy_kJ_per_mol": {"rev-vdW-DF2": 141.3, "r²SCAN-D4": 131.6, "r²SCAN+rVV10": 147.3, "PBE0-D4": 128.2, "range": "19.1 kJ/mol, 14% of their mean size"}, "enthalpy_at_298_K_kJ_per_mol": {"rev-vdW-DF2": 137.1, "r²SCAN-D4": 127.4, "r²SCAN+rVV10": 143.1, "PBE0-D4": 124.0, "range": "19.1 kJ/mol, 14% of their mean size"}, "entropy_at_298_K_and_1_bar_J_per_mol_K": 293, "zero_point_change_kJ_per_mol": -5.0}], "vapour_pressure_over_the_crystal": {"°C": [25, 75, 125, 175], "K_at_which_it_is_133_Pa_(1_Torr)": {"rev-vdW-DF2": 395, "r²SCAN-D4": 367, "r²SCAN+rVV10": 413, "PBE0-D4": 357, "range": "56 K, 15% of their mean size"}}, "parts_of_the_first_static_energy_kJ_per_mol": {"parting_the_rigid_molecules_in_rev-vdW-DF2": 150.6, "their_relaxing_in_the_gas_in_rev-vdW-DF2": -9.3, "the_D4_term_of_r²SCAN-D4": 79.5, "the_D4_term_of_PBE0-D4": 136.7}, "in_rev-vdW-DF2": {"mean_bonds_Å": {"relaxed_crystal": {"In–O": 2.162}, "gas": {"In–O": 2.162}}, "crystal": {"density_g_per_cm3": 1.618, "short_contacts_between_molecules_Å": {"O···H": 2.29, "C···H": 2.72, "H···H": 2.21, "In···C": 4.33}, "lowest_optical_modes_at_Γ_cm-1": "2 11 17 21 21 21 24 31 34 38 38 42", "space_group": "P2_1/c", "hall_symbol": "-P 2ybc", "cell_Å_and_degrees": [13.963, 7.478, 16.496, 90.0, 100.702, 90.0], "fractional_sites": "In 0.7315 0.7685 0.4654; O 0.7649 0.0314 0.5177; O 0.8783 0.6948 0.5246; O 0.7907 0.8424 0.3576; O 0.7070 0.5051 0.4121; O 0.5872 0.8523 0.4088; O 0.6708 0.6818 0.5702; C 0.9329 0.9836 0.5790; C 0.7749 0.5552 0.2903; C 0.5024 0.7418 0.5134; C 0.8472 0.0855 0.5600; C 0.9449 0.8014 0.5614; C 0.8038 0.7360 0.2992; C 0.7302 0.4513 0.3438; C 0.5086 0.8207 0.4371; C 0.5793 0.6819 0.5746; C 0.8468 0.2746 0.5912; C 0.0428 0.7167 0.5912; C 0.8538 0.8165 0.2346; C 0.7056 0.2586 0.3233; C 0.4151 0.8715 0.3808; C 0.5561 0.6164 0.6553; H 0.9977 0.0529 0.6112; H 0.7909 0.4874 0.2357; H 0.4290 0.7277 0.5270; H 0.8083 0.3626 0.5424; H 0.9206 0.3261 0.6140; H 0.8054 0.2790 0.6421; H 0.0407 0.6423 0.6488; H 0.1012 0.8170 0.6042; H 0.0591 0.6180 0.5461; H 0.8903 0.9419 0.2574; H 0.7993 0.8448 0.1784; H 0.9068 0.7221 0.2167; H 0.7234 0.1770 0.3796; H 0.7436 0.2054 0.2759; H 0.6264 0.2457 0.3011; H 0.4300 0.9609 0.3318; H 0.3632 0.9331 0.4150; H 0.3802 0.7492 0.3519; H 0.6158 0.5330 0.6880; H 0.4867 0.5424 0.6458; H 0.5493 0.7323 0.6955"}, "gas": {"In(acac)3": {"search": "The learned potential OrbMol-v2 relaxed 16 shaken starts, with any groups turned, and no other isomer tried. DFT relaxed the shape that it has in the crystal's start, and the potential's lowest. They ended within 0.3 kJ/mol. It was then relaxed again from a more symmetric shape nearby, which gained under 0.3 kJ/mol, if anything. They tied, so the one with more exact symmetry is kept, or else the lower.", "ligand_atoms_at_bonding_distance": "In has 6 O", "dipole_D": 0.0, "symmetry_within_0.3_Å": {"symmetry_number": 6, "is_chiral": true}, "structure_Å": "In 0.000 0.000 0.000; O -1.317 1.270 -1.152; O -0.753 -1.642 -1.186; O -1.532 -0.252 1.504; O 1.194 -1.371 1.169; O 0.771 1.725 1.051; O 1.637 0.271 -1.385; C -2.280 -0.410 -2.575; C -0.372 -1.787 2.943; C 2.652 2.197 -0.368; C -2.107 0.901 -2.096; C -1.629 -1.574 -2.124; C -1.464 -0.989 2.554; C 0.854 -1.940 2.270; C 1.805 2.418 0.734; C 2.541 1.183 -1.337; C -2.905 2.021 -2.718; C -1.957 -2.895 -2.774; C -2.698 -0.962 3.420; C 1.905 -2.849 2.856; C 2.097 3.569 1.664; C 3.558 1.117 -2.450; H -2.997 -0.539 -3.385; H -0.489 -2.349 3.869; H 3.486 2.889 -0.484; H -3.508 2.508 -1.936; H -3.562 1.675 -3.525; H -2.213 2.782 -3.109; H -1.035 -3.325 -3.196; H -2.713 -2.804 -3.563; H -2.313 -3.596 -2.003; H -2.888 0.074 3.741; H -2.611 -1.608 4.303; H -3.566 -1.276 2.820; H 2.147 -3.636 2.125; H 1.587 -3.312 3.799; H 2.828 -2.272 3.023; H 1.226 4.243 1.685; H 2.990 4.135 1.371; H 2.227 3.182 2.686; H 4.059 0.137 -2.419; H 4.309 1.914 -2.385; H 3.037 1.181 -3.418"}}}, "doubts": ["Some of these results are doubtful; see the notes after them."], "notes_on_the_results": {"doubts": ["Free In(acac)3 has 2 modes under 15 cm⁻¹ in size. Unless it's only a group's turning, such a mode swings too far in the harmonic model, and each may overstate the pressure two to four times."]}, "run_times": ["r²SCAN single point on a molecule, to choose its spin, in VASP (43 atoms): 71 s on 16 vCPUs (AMD EPYC).", "rev-vdW-DF2 relaxation of a crystal and its cell in VASP (172 atoms): 2,656 s on 16 vCPUs (AMD EPYC).", "rev-vdW-DF2 force constants of a crystal by finite differences in VASP, 26 runs (344 atoms): 2,067 to 7,245 s each on 32 vCPUs (AMD EPYC, Intel Xeon).", "phonons and free energies from the force constants, in Phonopy (172 atoms): 7 s on 4 vCPUs (AMD EPYC).", "single points on a crystal, up to r²SCAN+rVV10, in VASP (172 atoms): 751 s on 16 vCPUs (AMD EPYC).", "single points on a crystal, up to PBE0, in VASP (172 atoms): 3,657 s on 16 vCPUs (AMD EPYC).", "rev-vdW-DF2 single point on a molecule in its crystal's shape, in VASP (43 atoms): 138 s on 16 vCPUs (AMD EPYC).", "a search of a molecule's shapes, with the learned potential OrbMol-v2 (43 atoms): 67 s on 8 vCPUs (AMD EPYC).", "rev-vdW-DF2 relaxation of a molecule in VASP, 3 runs (43 atoms): 449 to 2,409 s each on 16 vCPUs (AMD EPYC).", "rev-vdW-DF2 force constants of a molecule by finite differences in VASP, 2 runs (43 atoms): 1,239 to 1,792 s each on 16 vCPUs (AMD EPYC, Intel Xeon).", "single points on a molecule, up to r²SCAN+rVV10, in VASP (43 atoms): 319 s on 16 vCPUs (AMD EPYC).", "single points on a molecule, up to PBE0, in VASP (43 atoms): 601 s on 16 vCPUs (AMD EPYC)."]}